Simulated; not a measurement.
{"formula": "C7H9NOS", "space_group": "P2_1/c", "property": "spin–orbit splittings at the band edges", "method": {"name": "r²SCAN with spin–orbit coupling", "program": "dft", "known_error": "In our tests on 11 semiconductors with no atom heavier than tellurium, r²SCAN's split-off energies were typically 5% under the measured ones (in Carrier and Wei, arXiv:cond-mat/0403409), while its gaps are usually too narrow, and its spin splittings have had only one test against measurement (Sakano et al., arXiv:1205.3005)."}, "notes": ["The bands, and so the gap, were made self-consistent with spin–orbit coupling, with no atom moved.", "The crystal has an inversion, which with time reversal keeps every level twofold, so no band's spins are split.", "Coordinates of k are in the reciprocal axes of the conventional cell.", "The remaining notes are on the crystal's structure and ground state.", "In a crystal of molecules, the gap in r²SCAN+rVV10 was typically 35 to 45% narrower than by G₀W₀ in our tests."], "values": {"r²SCAN_gap_without_the_coupling_eV": 3.77, "r²SCAN_gap_with_the_coupling_eV": 3.77, "valence_top_at": "near k = (0.17, 0, −0.33)", "conduction_bottom_at": "zone-boundary point k = (0.5, 0, 0)", "valence_spin_splitting_meV": 0, "valence_spin_splitting_coefficient_α_eV_Å": 0, "conduction_spin_splitting_meV": 0, "conduction_spin_splitting_coefficient_α_eV_Å": 0}, "structure": {"cell": {"a": 4.948, "b": 25.166, "c": 7.31, "beta": 127.32}, "sites": [["C", "4e", -0.0322, 0.1486, 0.1195], ["C", "4e", 0.0883, 0.6169, 0.0951], ["C", "4e", 0.0543, 0.1521, 0.3391], ["C", "4e", 0.2586, 0.6098, 0.5334], ["C", "4e", 0.3163, 0.5776, 0.2454], ["C", "4e", 0.401, 0.5751, 0.4655], ["C", "4e", 0.4655, 0.5398, 0.1702], ["H", "4e", -0.026, 0.1207, 0.5746], ["H", "4e", 0.0598, 0.7248, 0.7939], ["H", "4e", 0.2279, 0.1827, 0.4558], ["H", "4e", 0.3426, 0.7247, 0.7328], ["H", "4e", 0.3283, 0.6078, 0.7053], ["H", "4e", 0.5492, 0.561, 1.082], ["H", "4e", 0.2775, 0.5103, 0.0495], ["H", "4e", 0.3166, 0.0185, 0.1847], ["H", "4e", 0.5853, 0.5458, 0.5869], ["O", "4e", 0.2874, 0.2384, 0.2096], ["N", "4e", 0.147, 0.7049, 0.7168], ["S", "4e", 0.1817, 0.1918, 0.0493]], "relaxed_in": "r²SCAN+rVV10", "starting_structure": "a measured one from the Crystallography Open Database"}, "ground_state": {"method": "r²SCAN+rVV10", "program": "dft", "energy_above_hull_meV_per_atom": 191, "magnetic_order": "none"}, "notes_on_the_results": {"notes": ["Without the coupling, neither edge is a threefold level that lies clear of the other bands, so no split-off energy is given.", "The remaining notes are on the crystal's structure and ground state.", "Its volume ends 8% smaller than in the measured structure from which it began. The calculation leaves out thermal and zero-point expansion."]}, "run_times": {"this_property": ["r²SCAN single point, 2 runs (76 atoms): 11 s (16 k-points) and 43 s (56 k-points) on 16 vCPUs (Intel Xeon).", "r²SCAN single point with band energies, 2 runs (76 atoms, 16 k-points): 31 s (bands at 36 k-points) and 38 s (bands at 69 k-points) on 16 vCPUs (Intel Xeon).", "r²SCAN+SOC single point with band energies (76 atoms, 16 k-points, with a search for the band edges over many further k-points): 56 s on 16 vCPUs (Intel Xeon).", "Together these used 48 vCPU-minutes."]}}